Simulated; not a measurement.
{"formula": "H2ICl2", "space_group": "C2/c", "property": "optical response and colour of a metal", "method": {"name": "r²SCAN+rVV10", "program": "dft", "known_error": "In our tests on 21 metals, its reflectance near 633 nm missed the measured one by 4 percentage points in the median, but by 19 to 28 in copper, TiN and AuAl₂, and in an earlier test by 38 in VN."}, "notes": ["The spectrum is that of independent particles, without local fields or spin–orbit coupling. The free electrons' damping isn't calculated, but taken as 0.1 eV. The transitions between bands are smeared by 0.1 eV, and their lifetimes, which would smooth peaks and dips, are left out.", "A reflectance is a flat surface's at normal incidence, and the colour is that of its mirror reflection in daylight. They and ε are means over polarisations. The film is free-standing and has that mean ε, and the sunlight is AM1.5G. The sphere is far smaller than the wavelength, and a value for a range is a mean over photon energy. The dip is the lowest clear local minimum from 390 to 750 nm, and its place is only rough.", "The lowest plasmon is taken as the first energy at which ε₁ rises through zero with an ε₂ under 2, or under 5 if that zero is sharp. The strongest peak of energy loss can lie far higher."], "caution": "Some of these results are doubtful; see the notes after them.", "structure": {"cell": {"a": 11.764, "b": 8.848, "c": 5.566, "beta": 116}, "sites": [["H", "8f", 0.1574, 0.0342, 0.3873], ["I", "4e", 0, 0.5454, 0.25], ["Cl", "8f", 0.1505, 0.1261, 0.1985]], "relaxed_in": "r²SCAN+rVV10", "starting_structure": "a calculated one from the Alexandria database"}, "values": {"unscreened_plasma_energy_of_free_electrons_eV": 2.21, "least_unscreened_plasma_energy_over_polarisations_eV": 0.02, "polarisation_of_plasmon_and_onset": "in the direction in which the crystal conducts best", "lowest_plasmon_eV": 1.94, "interband_onset_eV": null, "width_of_clear_window_above_plasmon_eV": 0.49, "reflectance_percent": {"450 nm": 10, "550 nm": 6, "633 nm": 10, "650 nm": 19}, "permittivity_at_633_nm": {"ε1": 1.9, "ε2": 0.1}, "dip_in_reflectance": {"wavelength_nm": 590, "reflectance_percent": 4}, "interband_ε2": {"0.5 eV": 0.11, "0.75 eV": 0.02, "1 eV": 0.01, "1.25 eV": 0.0, "1.5 eV": 0.03, "2 eV": 0.04, "3 eV": 1.1, "5 eV": 0.11}, "colour_CIELAB": {"L*": 30, "a*": 8, "b*": -12, "C*": 15}, "sunlight_absorbed_by_an_opaque_piece_percent": 77, "daylight_through_a_10_nm_film_percent": 97, "width_of_hyperbolic_range_eV": 1.59, "absorption_of_a_small_sphere_in_water_um2_per_um3": {"400 to 700 nm": 3.0, "700 to 1350 nm": 16}, "mean_interband_ε2_from_800_to_2500_nm": 0.02}, "ground_state": {"method": "r²SCAN+rVV10", "program": "dft", "energy_above_hull_meV_per_atom": 43, "magnetic_order": "none"}, "notes_on_the_results": {"notes": ["The free electrons' plasma energy is 2.21 eV (3.8 along c, 0.0 along b and 0.0 perpendicular to the bc plane). The plasmon is given for light polarised in the direction in which the crystal conducts best. With the transitions between bands, the lowest plasmon lies at 1.94 eV, where that polarisation's ε₁ rises through zero and ε₂, with the free electrons' part, is 0.29.", "Up to 8 eV, the mean ε₂ of the transitions between bands has a local peak of 9.2 at 3.6 eV. For light polarised in the direction in which the crystal conducts best, the ε₂ of the transitions between bands is already over 1 at 0.3 eV, the lowest energy that is looked at, so no onset is given. But it falls under 1 higher up. Counting only energies below 5 eV, it stays there longest from 0.40 eV, and that stretch ends at 2.43 eV. It stays under 1 from the plasmon up to 2.43 eV, which is a clear window of 0.49 eV.", "At 633 nm, by axis, ε is 0.12 + 0.29i along c, 2.6 + 0.01i perpendicular to the bc plane and 2.9 + 0.01i along b. Depending on the polarisation, the reflectance runs from 5 to 17%, a contrast of 12 points.", "Between 0.5 and 5 eV, a small sphere of it in water absorbs with its most prominent peak at 4.07 eV, where its cross-section for each volume is 870 μm² per μm³ and ε is −3.5 + 0.17i for the polarisation that absorbs most. The sphere's plasmon needs ε₁ near −3.5 and a small ε₂.", "From 0.3 eV, the lowest energy that is looked at, to 1.89 eV the crystal is hyperbolic: ε₁ is negative for one polarisation and positive for another, and in both larger in size than ε₂. The loss matters least at 1.17 eV, where ε is −9.9 + 0.92i along c and 2.8 + 0.00i along b. Its upper end is set by the negative ε₁, and just beyond it ε is −0.31 + 0.31i along c. The next widest such range is from 3.74 to 4.64 eV.", "Local fields would change ε most for light polarised perpendicular to its chains. Its free electrons move almost only along one direction. Such a metal often opens a gap by a Peierls distortion, which needs a larger cell or less symmetry than the relaxation allows.", "The remaining notes are on the crystal's structure and ground state.", "The ground state's bands, in r²SCAN+rVV10, touch or overlap only slightly, and that functional can close a real gap."]}, "run_times": {"this_property": ["r²SCAN+rVV10 single point with independent-particle optics (10 atoms, 256 k-points, 128-point k-mesh for the optics, 106 bands, k·p interpolation between the k-points): 20 s on 16 vCPUs (Intel Xeon)."]}}